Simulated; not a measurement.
{"formula": "C5H4Cl2N2O", "space_group": "Pna2_1", "property": "relaxed structure and formation energy", "method": {"name": "r²SCAN+rVV10", "program": "dft", "known_error": "On molecular and organic crystals with hydrogen in our tests, none with a Hubbard U, it put 14 formation energies 0.1 eV per atom below their measured enthalpies, and made volumes 5% too small, on average. Its competing phases and elements may have used any of our builds. Put on one zero, their energies agreed within 0.13 meV per atom in nine of ten, but about one magnetic run in fifty ended in another state."}, "notes": ["The hull is built from a list of measured and predicted phases of these elements, in the same method. Most of those were relaxed by a learned potential and then loosely by DFT, which in a few left the potential's cell as it was.", "The formation energy leaves out zero-point energy, which matters with so much hydrogen.", "The cohesive energy is relative to free atoms, and not to free molecules.", "An organic compound can lie far above the hull and still keep, since its bonds change only over high barriers.", "The groups are judged by their atoms' distances, and leave out bonds to metals.", "A label such as C1 counts that element's sites, in the structure's order.", "The formation energy is relative to graphite, H₂ molecules, O₂ molecules, N₂ molecules and Cl₂ molecules.", "In a crystal of molecules, the gap in r²SCAN+rVV10 was typically 35 to 45% narrower than by G₀W₀ in our tests."], "structure": {"cell": {"a": 13.671, "b": 3.749, "c": 12.997}, "sites": [["C", "4a", 0.0564, 0.0697, 0], ["C", "4a", 0.109, 0.1835, 0.2403], ["C", "4a", 0.1587, 0.1407, 0.1469], ["C", "4a", 0.2333, 0.9317, 0.3282], ["C", "4a", 0.249, 0.9683, 0.1561], ["H", "4a", 0.0014, 0.9573, 0.0513], ["H", "4a", 0.0222, 0.2525, 0.9459], ["H", "4a", 0.0945, 0.8577, 0.9588], ["H", "4a", 0.2359, 0.3553, 0.9019], ["O", "4a", 0.1267, 0.2792, 0.0576], ["N", "4a", 0.1453, 0.0836, 0.33], ["N", "4a", 0.2135, 0.364, 0.7449], ["Cl", "4a", 0.005, 0.6218, 0.7396], ["Cl", "4a", 0.1848, 0.3825, 0.5462]], "relaxed_in": "r²SCAN+rVV10", "before_relaxation": {"source": "a measured one from the Crystallography Open Database", "space_group": "Pna2_1", "cell": {"a": 13.655, "b": 3.929, "c": 13.027}, "sites": [["C", "4a", 0.055, 0.0608, 0], ["C", "4a", 0.1095, 0.1878, 0.2379], ["C", "4a", 0.1582, 0.1346, 0.145], ["C", "4a", 0.23, 0.9286, 0.3268], ["C", "4a", 0.2469, 0.9584, 0.155], ["H", "4a", 0.0034, 0.9987, 0.0463], ["H", "4a", 0.0285, 0.1917, 0.9443], ["H", "4a", 0.0853, 0.8587, 0.9734], ["H", "4a", 0.2446, 0.3618, 0.8899], ["O", "4a", 0.1273, 0.262, 0.0542], ["N", "4a", 0.1436, 0.0895, 0.3282], ["N", "4a", 0.2168, 0.3546, 0.7439], ["Cl", "4a", 0.0023, 0.6069, 0.7371], ["Cl", "4a", 0.1866, 0.3694, 0.5461]]}}, "values": {"formation_energy_eV_per_atom": -0.147, "energy_above_hull_meV_per_atom": 336, "cohesive_energy_eV_per_atom": 4.64, "band_gap_eV": 3.87, "gap_is_direct": true, "least_direct_gap_eV": 3.87, "density_g_per_cm3": 1.78, "volume_Å3_per_atom": 11.9, "magnetic_order": "none", "covalent_groups_of_non_metals_per_formula_unit": {"C5H4Cl2N2O": 1}, "dimensions_of_bonding": 0, "is_polar": true, "nearest_neighbours_Å": {"C–H": 1.08, "C–N": 1.32, "C–O": 1.35, "C–Cl": 1.72}, "neighbours": {"C1": "3 H at 1.09 Å and 1 O at 1.45 Å", "C2 and C5": "1 N at 1.32 Å, 1 C at 1.40 Å (N–C–C 123 to 124°) and 1 Cl at 1.72 Å", "C3": "1 O at 1.35 Å and 2 C at 1.40 Å", "C4": "1 H at 1.08 Å and 2 N at 1.33 Å (N–C–N 126°)", "H1, H2, H3 and H4": "1 C at 1.08 to 1.09 Å", "O": "2 C at 1.35 and 1.45 Å (117° apart)", "N1 and N2": "2 C at 1.32 to 1.33 Å (116° apart)", "Cl1 and Cl2": "1 C at 1.72 Å"}, "lowest_mixture_of_other_formulas": [{"formula": "NH4Cl", "space_group": "P-43m", "share_of_atoms": 0.429, "formation_energy_eV_per_atom": -0.706, "structure_is_from": "the Materials Project"}, {"formula": "C", "share_of_atoms": 0.298}, {"formula": "CO2", "space_group": "Pa-3", "share_of_atoms": 0.107, "formation_energy_eV_per_atom": -1.384, "structure_is_from": "the Materials Project"}, {"formula": "C2Cl6", "space_group": "Pnma", "share_of_atoms": 0.095, "formation_energy_eV_per_atom": -0.301, "structure_is_from": "the Materials Project"}, {"formula": "N2", "space_group": "P4_2/mnm", "share_of_atoms": 0.071, "formation_energy_eV_per_atom": -0.047, "structure_is_from": "the Materials Project"}], "energy_above_that_mixture_meV_per_atom": 336}, "measured": ["Measured at 100 K: a = 13.655 Å, b = 3.929 Å and c = 13.027 Å (Fun et al., Acta Crystallographica E, 2010; COD 2224987). The relaxed volume is 4.7% smaller. In the measured cell, the relaxed fractional coordinates put every atom but H within 0.08 Å of its measured place, and every H within 0.26 Å. A measured place of H is often rough, above all where it was found with X-rays, which hardly see H and put it too near the atom that it is bonded to.", "Measured: volume 12.48 Å³/atom (100 K, diffraction)."], "notes_on_the_results": {"notes": ["DFT reaches this structure both by itself and after a learned potential has taken the relaxation's first steps. No distortion of lower symmetry was looked for, except any that an order of spins or orbitals brings, so the crystal may be unstable against one.", "The strongest bonds, judged by their lengths, form separate C₅H₄ON₂Cl₂ groups, and the shortest contact between those is H–H at 2.48 Å. Between atoms other than H it is N–Cl at 3.01 Å.", "Another structure of this formula, a measured one (COD 2224353) in space group Cmce, made of separate C₅H₄ON₂Cl₂ molecules whose atoms are bonded differently, lies 11 meV per atom below the crystal. That structure has a formation energy of −0.158 eV per atom and 12.1 Å³ per atom, and is listed with 56 atoms in its primitive cell. On its own mesh of k-points, that structure's gap is 2.5 eV in r²SCAN+rVV10.", "No moments survive from a start with parallel spins.", "The band gap is direct, at Γ. The valence bands are as high at a point near k = (0, 0.17, 0), to within 0.01 eV. Here k is in the reciprocal axes of the conventional cell."]}, "run_times": {"relaxation_and_ground_state": ["The learned potential PET-MAD, first guess at the structure, which DFT may not use (56 atoms): 38 s on 4 vCPUs (AMD EPYC).", "r²SCAN+rVV10 single point, 2 runs (56 atoms, 12 k-points, spin-polarised): 37 to 41 s each on 4 vCPUs.", "r²SCAN+rVV10 relaxation, 4 runs (56 atoms): from 43 s (20 k-points, 2 steps) to 3.0 min (12 k-points, 9 steps) on 4 vCPUs (Intel Xeon), summing to 7.8 min.", "r²SCAN+rVV10 relaxation (56 atoms, 56 k-points, 2 steps): 4 s on one H100 GPU.", "r²SCAN+rVV10 single point with band energies (56 atoms, 20 k-points, bands at 65 k-points): 4 s on one H100 GPU.", "r²SCAN+rVV10 single point with band energies (56 atoms, 20 k-points, bands at 15 k-points): 64 s on 4 vCPUs (Intel Xeon 6975P-C).", "Together these used 43 vCPU-minutes and 8 s of an H100."]}}